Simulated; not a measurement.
{"formula": "CaCuSi", "space_group": "P6_3/mmc", "property": "magnetic ground state among collinear orders", "method": {"name": "r²SCAN", "program": "dft", "known_error": "On metals with no moment on V to Ni or in an f shell in our tests, it told rightly whether a magnet has a net moment or is an antiferromagnet in 4 of 7, gave moments to 7 of 18 that have no magnetic order, and made weak magnets' moments several times too large. Its competing phases and elements may have used any of our builds. Put on one zero, their energies agreed within 0.13 meV per atom in nine of ten, but about one magnetic run in fifty ended in another state."}, "notes": ["The moments are spins alone, and a site's is that within a sphere whose radius is about 0.4 of its atom's shortest bond.", "This is the lowest state found from six collinear starts."], "caution": "Some of these results are doubtful; see the notes after them.", "structure": {"cell": {"a": 4.018, "c": 8.618}, "sites": [["Ca", "2a", 0, 0, 0], ["Cu", "2c", "1/3", "2/3", 0.25], ["Si", "2d", "1/3", "2/3", 0.75]], "relaxed_in": "r²SCAN", "starting_structure": "a calculated one from the Alexandria database"}, "values": {"magnetic_order": "ferromagnetic", "kind_of_order_is_decided_in_this_method": false, "net_moment_μB_per_formula_unit": 0.19, "magnetisation_T": 0.037, "site_moments_μB": {"Cu": 0.04, "Si": 0.04}, "spin_polarisation_at_fermi_level_percent": -46}, "ground_state": {"method": "r²SCAN", "program": "dft", "energy_above_hull_meV_per_atom": 12}, "notes_on_the_results": {"notes": ["Its moments are too faint for the states to be ranked, so the kind of order isn't decided.", "The polarisation is averaged over about 0.1 eV, and is negative since it favours the minority spin.", "Another structure of this formula, one built by analogy with a form of CaCuSn, in space group Imm2, lies 10 meV per atom below the crystal.", "DFT often gives a metal weak moments that the real one lacks, so this one's may not be real."]}}